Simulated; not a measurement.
{"material": "amorphous SiO₂/largely crystalline HfO₂ with an oxide layer of Bi", "family": "dipole layers between amorphous silica and largely crystalline hafnia", "design": {"dopant": "Bi", "codopant": null, "share": 50}, "added_cations_1e14_per_cm2": {"Bi": 7.26}, "method": "Learned potentials made this structure. NEP89 quenched the two films, and PET-MAD relaxed them, and then, with every mass set to 25 u, melted the middle of the stack at 5000 K, held it at 3200 K for 4.5 ps, cooled it to 1400 K in 9 ps and then to 100 K, and relaxed it. r²SCAN at 500 eV (PAW, Γ point, dipole correction) then relaxed it for up to 12 steps, towards 0.12 eV/Å. Atoms tagged 0 stayed where the potentials put them, and those tagged 2 moved as one body. The undoped stacks' and crystalline oxides' values were calculated beforehand in the DFT code, with the same PAW files. A threshold shift is the vacuum step of a blank, which is the same stack with a layer of HfO₂, less this stack's.", "check_against_measurements": "This method missed its check: for six elements, differences between mean shifts were 0.32 V off, where 0.25 was allowed and predicting no change gives 0.44. That supports a large change's direction, and not its size. The other quantities are unchecked. No measured shift was compared for Bi.", "limits": "There is no silicon channel, gate metal or fixed charge, and the layer was put at the interface by hand. The potentials have no explicit long-range electrostatics. PET-MAD's energies favour large dipoles more than r²SCAN's do, so it probably exaggerates differences between layers. The slab's free faces can set its gap. The melt's height is fixed by an assumed volume for each oxide, which the added thickness mostly repeats.", "note": "This is one small glass. Its step scatters from glass to glass by 0.6 to 1.2 V, depending on the layer, so only the mean of many is a prediction. A state's shares are as the DFT code divides it among the atoms, and another division would give other shares.", "zero_of_the_shifts": "The blank only adds HfO₂ to HfO₂, which should shift nothing, yet its vacuum step lies 0.26 ± 0.05 V from that of the stack with no layer, for an unknown cause. So the zero of these shifts is unsure by about that much, and those from the blank were mostly more negative than the measured ones.", "threshold_shift_of_all_cells_V": {"mean": -0.673, "standard_error": 0.064, "cells": 128, "mean_from_the_stack_with_no_layer": -0.408}, "r2SCAN": {"vacuum_step_hafnia_less_silica_eV": -0.719, "slab_gap_eV": 3.781, "highest_filled_state_shares": {"Si": 0.0, "O": 0.83, "Hf": 0.03, "Bi": 0.13}, "lowest_empty_state_shares": {"Si": 0.01, "O": 0.43, "Hf": 0.09, "Bi": 0.47}, "threshold_shift_V": -0.754, "largest_force_left_eV_per_angstrom": 0.099, "dopants": {"Bi": {"effective_coordination_number": 3.61, "oxygen_bond_angstrom": 2.179, "share_of_its_oxygens_on_Si": 0.23, "share_of_its_oxygens_on_Hf": 0.73}}, "Si_O_Si_bridges": 43, "oxygens_on_one_Si": 10, "O_O_bonds": 0}, "structure_from_the_learned_potentials": {"cell_angstrom": [10.5, 10.5, 30.0], "elements": "Si Si O O O O O Si O O Si O O O Si O O O Si O O Si Si O O O O Si O O O O Si O Si O Si O Si O O O O O Si O Si Si Si O O Si Si O O O O O O Si O O O O O Si O Si Si O Si O O O O Hf O Hf Hf Hf O O O O O O Hf Hf Hf O O O Hf Hf Hf O O O O O Hf O O O O Hf Hf O O Hf O Hf O O O Hf Hf O O O Hf Hf O O Hf O Hf Hf O Hf O Hf O O O O O O O O O O O O Bi O O O Bi Bi O Bi Bi O O O Bi Bi O O O Bi O O", "tags": "00011101010000001100100100011011000111101101111110000000010110110001011022212212211211211212211211212222111122221212121212111122212211111111222211111111111111111111", "positions_angstrom": [[7.484, 8.54, 6.362], [7.099, 0.85, 6.351], [1.597, 6.34, 6.02], [3.725, 5.477, 16.906], [4.017, 2.857, 12.575], [5.517, 0.502, 12.22], [4.735, 9.194, 9.028], [1.34, 6.029, 12.153], [6.748, 2.186, 5.484], [6.506, 8.572, 11.742], [2.865, 2.581, 6.487], [6.34, 3.605, 7.595], [8.898, 7.745, 6.409], [1.711, 3.65, 6.05], [1.023, 4.974, 6.661], [5.766, 0.5, 7.25], [2.657, 5.172, 12.545], [7.986, 4.599, 12.296], [5.43, 6.338, 6.126], [4.28, 2.982, 5.847], [6.296, 2.751, 11.329], [6.027, 9.98, 8.501], [9.657, 0.68, 8.181], [9.857, 2.819, 11.608], [5.428, 6.012, 7.741], [2.886, 7.628, 7.977], [1.308, 4.886, 8.263], [3.9, 4.375, 11.928], [1.282, 6.258, 10.547], [9.919, 5.189, 6.469], [6.629, 0.111, 9.856], [5.36, 5.068, 12.186], [6.574, 5.019, 8.377], [10.076, 2.051, 8.975], [5.82, 3.424, 6.054], [1.591, 2.858, 10.307], [4.94, 1.884, 11.618], [0.014, 5.259, 12.678], [4.653, 6.452, 16.04], [6.456, 7.503, 5.696], [4.001, 1.602, 10.314], [9.94, 4.567, 9.833], [7.07, 8.876, 7.91], [0.764, 9.978, 11.854], [6.635, 4.328, 11.45], [6.667, 4.916, 9.961], [9.455, 3.962, 12.721], [2.054, 8.99, 11.951], [6.668, 10.14, 11.414], [3.097, 2.569, 8.086], [2.08, 8.963, 5.89], [1.762, 10.338, 6.721], [2.645, 7.499, 6.372], [8.332, 1.097, 7.37], [2.472, 10.2, 8.165], [7.482, 9.965, 5.55], [10.321, 6.966, 8.42], [2.611, 8.738, 10.429], [4.007, 6.961, 5.682], [0.445, 5.729, 9.308], [1.478, 7.566, 12.65], [2.395, 1.121, 5.966], [9.514, 10.011, 9.263], [3.757, 4.165, 10.3], [0.201, 0.15, 7.05], [9.241, 6.435, 7.299], [7.943, 5.784, 7.99], [10.488, 3.039, 10.143], [3.154, 8.936, 8.898], [4.274, 10.283, 16.248], [3.076, 2.797, 9.673], [5.884, 4.93, 5.398], [5.62, 4.26, 22.586], [5.622, 7.76, 22.579], [8.148, 0.766, 22.78], [2.524, 5.863, 18.434], [8.145, 7.764, 22.777], [4.364, 0.76, 24.163], [10.136, 0.462, 20.599], [9.613, 4.262, 24.175], [2.894, 7.757, 22.77], [1.354, 9.655, 20.984], [5.966, 8.988, 14.75], [0.373, 0.773, 22.582], [5.342, 10.466, 18.794], [3.821, 4.607, 19.573], [4.365, 4.258, 24.168], [9.708, 0.435, 17.178], [7.839, 7.722, 20.318], [5.654, 2.512, 24.543], [1.209, 0.86, 16.469], [0.369, 4.26, 22.592], [9.614, 7.763, 24.164], [0.136, 4.431, 20.476], [10.372, 4.321, 17.037], [3.214, 2.506, 24.598], [2.076, 7.707, 18.988], [6.864, 9.419, 21.005], [0.405, 9.514, 24.526], [10.414, 8.977, 17.321], [1.782, 9.51, 23.059], [0.371, 7.759, 22.581], [2.898, 0.763, 22.772], [3.215, 9.508, 24.584], [7.004, 2.614, 20.941], [6.185, 0.717, 20.392], [8.27, 2.783, 19.133], [6.164, 5.891, 15.775], [8.464, 6.018, 24.596], [9.617, 0.764, 24.166], [5.624, 0.77, 22.584], [1.778, 2.51, 23.072], [1.547, 5.941, 20.893], [5.653, 9.511, 24.53], [9.017, 5.638, 16.275], [7.03, 6.012, 23.068], [5.602, 4.172, 20.438], [8.145, 4.263, 22.789], [1.679, 2.785, 20.936], [3.215, 6.013, 24.594], [0.653, 7.816, 20.461], [7.032, 9.514, 23.067], [6.558, 3.804, 18.686], [9.232, 2.466, 17.336], [3.868, 8.954, 14.765], [7.187, 8.036, 18.45], [4.362, 7.757, 24.158], [1.777, 6.007, 23.071], [8.466, 9.513, 24.595], [5.962, 9.43, 17.259], [0.404, 6.015, 24.542], [7.03, 2.514, 23.074], [9.663, 2.587, 20.602], [1.106, 3.514, 15.79], [9.271, 4.531, 18.89], [4.783, 7.799, 16.973], [8.174, 0.092, 11.903], [8.108, 0.765, 19.392], [6.776, 5.944, 20.817], [9.438, 9.058, 20.366], [8.466, 2.512, 24.602], [5.653, 6.011, 24.535], [0.406, 2.51, 24.545], [2.894, 4.259, 22.786], [2.892, 2.539, 19.309], [0.984, 6.113, 17.071], [9.504, 3.19, 14.103], [4.117, 6.958, 14.59], [0.19, 7.606, 15.773], [7.769, 0.173, 14.438], [3.14, 9.537, 13.004], [9.51, 9.118, 11.115], [7.35, 5.805, 17.56], [1.271, 4.233, 18.718], [9.721, 0.574, 15.108], [4.661, 2.227, 20.422], [2.279, 9.871, 17.564], [6.889, 7.46, 13.602], [2.145, 8.62, 15.804], [7.697, 10.305, 16.622], [9.542, 6.511, 20.389], [0.852, 1.911, 14.54], [0.422, 0.666, 18.863], [8.55, 8.704, 14.019]]}, "structure_after_r2SCAN": {"cell_angstrom": [10.5, 10.5, 30.0], "elements": "Si Si O O O O O Si O O Si O O O Si O O O Si O O Si Si O O O O Si O O O O Si O Si O Si O Si O O O O O Si O Si Si Si O O Si Si O O O O O O Si O O O O O Si O Si Si O Si O O O O Hf O Hf Hf Hf O O O O O O Hf Hf Hf O O O Hf Hf Hf O O O O O Hf O O O O Hf Hf O O Hf O Hf O O O Hf Hf O O O Hf Hf O O Hf O Hf Hf O Hf O Hf O O O O O O O O O O O O Bi O O O Bi Bi O Bi Bi O O O Bi Bi O O O Bi O O", "tags": "00011101010000001100100100011011000111101101111110000000010110110001011022212212211211211212211211212222111122221212121212111122212211111111222211111111111111111111", "positions_angstrom": [[7.484, 8.54, 6.362], [7.099, 0.85, 6.351], [1.597, 6.34, 6.02], [3.723, 5.863, 16.946], [3.996, 2.908, 12.571], [5.517, 0.557, 12.212], [4.735, 9.194, 9.028], [1.339, 6.101, 12.138], [6.748, 2.186, 5.484], [6.535, 8.647, 11.729], [2.865, 2.581, 6.487], [6.34, 3.605, 7.595], [8.898, 7.745, 6.409], [1.711, 3.65, 6.05], [1.023, 4.974, 6.661], [5.766, 0.5, 7.25], [2.643, 5.227, 12.542], [7.968, 4.687, 12.274], [5.43, 6.338, 6.126], [4.28, 2.982, 5.847], [6.284, 2.808, 11.355], [6.027, 9.98, 8.501], [9.657, 0.68, 8.181], [9.839, 2.882, 11.616], [5.428, 6.012, 7.741], [2.886, 7.628, 7.977], [1.308, 4.886, 8.263], [3.878, 4.425, 11.919], [1.3, 6.28, 10.528], [9.919, 5.189, 6.469], [6.614, 0.16, 9.832], [5.331, 5.128, 12.177], [6.574, 5.019, 8.377], [10.076, 2.051, 8.975], [5.82, 3.424, 6.054], [1.576, 2.871, 10.307], [4.929, 1.938, 11.622], [-0.007, 5.352, 12.636], [4.679, 6.804, 16.086], [6.456, 7.503, 5.696], [3.997, 1.641, 10.318], [9.935, 4.581, 9.816], [7.07, 8.876, 7.91], [0.74, 10.032, 11.812], [6.61, 4.39, 11.458], [6.645, 4.937, 9.955], [9.436, 4.063, 12.696], [2.042, 9.065, 11.932], [6.669, 10.21, 11.394], [3.097, 2.569, 8.086], [2.08, 8.963, 5.89], [1.762, 10.338, 6.721], [2.645, 7.499, 6.372], [8.332, 1.097, 7.37], [2.472, 10.2, 8.165], [7.482, 9.965, 5.55], [10.321, 6.966, 8.42], [2.606, 8.764, 10.423], [4.007, 6.961, 5.682], [0.451, 5.737, 9.307], [1.48, 7.638, 12.625], [2.395, 1.121, 5.966], [9.501, 10.005, 9.253], [3.729, 4.201, 10.29], [0.201, 0.15, 7.05], [9.241, 6.435, 7.299], [7.943, 5.784, 7.99], [10.473, 3.052, 10.144], [3.154, 8.936, 8.898], [4.269, 10.667, 16.175], [3.062, 2.823, 9.672], [5.884, 4.93, 5.398], [5.634, 4.744, 22.501], [5.636, 8.244, 22.495], [8.161, 1.251, 22.696], [2.496, 6.324, 18.437], [8.158, 8.249, 22.692], [4.377, 1.244, 24.079], [10.15, 0.929, 20.531], [9.627, 4.747, 24.09], [2.907, 8.241, 22.686], [1.364, 10.124, 20.901], [5.996, 9.292, 14.715], [0.386, 1.257, 22.497], [5.32, 10.939, 18.719], [3.834, 5.078, 19.546], [4.378, 4.742, 24.084], [9.721, 0.77, 17.118], [7.818, 8.214, 20.262], [5.667, 2.996, 24.458], [1.232, 1.212, 16.421], [0.383, 4.744, 22.508], [9.627, 8.247, 24.079], [0.148, 4.875, 20.388], [10.434, 4.654, 16.923], [3.228, 2.99, 24.513], [2.047, 8.205, 18.874], [6.853, 9.908, 20.933], [0.419, 9.999, 24.442], [10.278, 9.302, 17.285], [1.795, 9.995, 22.974], [0.385, 8.243, 22.497], [2.911, 1.247, 22.688], [3.228, 9.992, 24.5], [7.024, 3.102, 20.839], [6.181, 1.194, 20.311], [8.291, 3.219, 19.032], [6.201, 6.257, 15.867], [8.477, 6.502, 24.512], [9.63, 1.248, 24.082], [5.638, 1.254, 22.499], [1.791, 2.994, 22.987], [1.55, 6.416, 20.753], [5.667, 9.995, 24.446], [9.052, 5.905, 16.126], [7.043, 6.497, 22.984], [5.632, 4.66, 20.36], [8.159, 4.748, 22.704], [1.691, 3.241, 20.858], [3.229, 6.497, 24.51], [0.629, 8.304, 20.362], [7.046, 9.999, 22.982], [6.622, 4.344, 18.586], [9.286, 2.839, 17.268], [3.89, 9.244, 14.758], [7.124, 8.541, 18.425], [4.376, 8.242, 24.074], [1.791, 6.492, 22.986], [8.48, 9.998, 24.51], [5.978, 9.854, 17.23], [0.418, 6.499, 24.458], [7.043, 2.998, 22.989], [9.672, 3.039, 20.502], [1.157, 3.854, 15.662], [9.314, 4.959, 18.778], [4.75, 8.224, 16.916], [8.183, 0.175, 11.847], [8.094, 1.216, 19.317], [6.781, 6.424, 20.746], [9.423, 9.54, 20.324], [8.479, 2.997, 24.518], [5.667, 6.496, 24.451], [0.419, 2.994, 24.461], [2.908, 4.743, 22.701], [2.92, 3.013, 19.224], [0.988, 6.488, 17.028], [9.477, 3.329, 14.097], [4.163, 7.247, 14.601], [0.206, 7.999, 15.729], [7.84, 0.431, 14.349], [3.118, 9.664, 12.96], [9.485, 9.145, 11.128], [7.518, 6.231, 17.558], [1.305, 4.623, 18.647], [9.798, 0.76, 15.04], [4.685, 2.716, 20.339], [2.405, 10.308, 17.529], [6.885, 7.663, 13.679], [2.154, 9.007, 15.803], [7.677, 10.739, 16.554], [9.528, 6.984, 20.273], [0.901, 2.179, 14.485], [0.423, 1.053, 18.786], [8.564, 8.909, 14.03]]}, "run_times": ["melt and quench of 2 cells with the learned potential PET-MAD, 64 runs (164 atoms): 2,056 to 6,137 s each on 4 vCPUs (AMD EPYC, Intel Xeon).", "r²SCAN relaxation, 128 runs (164 atoms): 102 to 1,683 s each on 16 vCPUs (AMD EPYC, Intel Xeon).", "HSE06 single point, 4 runs (164 atoms): 392 to 1,036 s each on 16 vCPUs (AMD EPYC, Intel Xeon)."]}